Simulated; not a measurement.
{"formula": "Ca3Au3Zn", "space_group": "C2/m", "property": "plasma frequency and Fermi velocity", "method": {"name": "r²SCAN", "program": "The DFT code and BoltzTraP2 26.3.1", "known_error": "In our tests on 28 metals, its plasma frequencies missed the measured ones by 13% in the median and were mostly too high, most of all in the magnets Fe and FeSn, at 1.7 and 2.6 times the measured."}, "notes": ["BoltzTraP2 interpolated the bands from 3946 irreducible k-points. The sums over the Fermi surface are at 300 K, without spin–orbit coupling. The plasma frequency is Drude's, unscreened. All electrons are taken to have one mean free path λ, which isn't calculated. Correlations that make electrons heavier are left out."], "structure": {"cell": {"a": 11.01, "b": 4.279, "c": 15.007, "beta": 109.55}, "sites": [["Ca", "4i", 0.0264, 0, 0.3863], ["Ca", "4i", 0.1047, 0, 0.9216], ["Ca", "4i", 0.2435, 0, 0.2316], ["Au", "4i", 0.3623, 0, 0.4539], ["Au", "4i", 0.3833, 0, 0.9223], ["Au", "4i", 0.4685, 0, 0.762], ["Zn", "4i", 0.2672, 0, 0.603]], "relaxed_in": "r²SCAN", "starting_structure": "a calculated one from the Alexandria database"}, "values": {"plasma_frequency_eV": 3.55, "rms_fermi_velocity_1e5_m_per_s": 4.96, "resistivity_times_mean_free_path_1e-16_ohm_m2": 21.1, "lowest_plasma_frequency_eV": 2.93, "highest_plasma_frequency_eV": 3.84, "resistivity_times_mean_free_path_along_best_axis_1e-16_ohm_m2": 17.9, "resistivity_times_mean_free_path_along_worst_axis_1e-16_ohm_m2": 27.9}, "ground_state": {"method": "r²SCAN", "program": "dft", "energy_above_hull_meV_per_atom": 22, "magnetic_order": "none"}, "notes_on_the_results": {"notes": ["The plasma frequency is 3.84 eV along b, 3.80 at 9° from the normal to the ab plane and 2.93 at 9° from a, with a root mean square of 3.55. On their own k-mesh, these sums have 0.46 states per eV and atom at the Fermi level.", "The resistivity times λ is 17.9 × 10⁻¹⁶ Ω m² along b, 19.8 at 5° from the normal to the ab plane and 27.9 at 5° from a, with a harmonic mean of 21.1."]}, "run_times": {"this_property": ["r²SCAN single point with band energies, 14 runs (14 atoms, 144 k-points): from 15 s (bands at 64 k-points) to 69 s (bands at 789 k-points) on 16 vCPUs, summing to 12 min.", "BoltzTraP2, band interpolation and Boltzmann transport, 4 runs (14 atoms, 9 bands): from 3 s (64 irreducible k-points) to 13 s (1,504 irreducible k-points) on 4 vCPUs (AMD EPYC), summing to 26 s.", "BoltzTraP2, band interpolation and Boltzmann transport (14 atoms, 9 bands, 3,946 irreducible k-points): 72 s on 32 vCPUs (AMD EPYC).", "Together these used 3.8 vCPU-hours."]}}